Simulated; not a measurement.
{"material": "amorphous SiO₂/largely crystalline HfO₂ with an oxide layer of 50% Mo and 50% Yb", "family": "dipole layers between amorphous silica and largely crystalline hafnia", "design": {"dopant": "Yb", "codopant": "Mo", "share": 50}, "added_cations_1e14_per_cm2": {"Mo": 3.63, "Yb": 3.63}, "method": "Learned potentials made this structure. NEP89 quenched the two films, and PET-MAD relaxed them, and then, with every mass set to 25 u, melted the middle of the stack at 5000 K, held it at 3200 K for 4.5 ps, cooled it to 1400 K in 9 ps and then to 100 K, and relaxed it. r²SCAN in VASP at 420 eV (PAW, Γ point, dipole correction) then relaxed it for up to 12 steps, towards 0.12 eV/Å. Atoms tagged 0 stayed where the potentials put them, and those tagged 2 moved as one body. A threshold shift is the vacuum step of a blank, which is the same stack with a layer of HfO₂, less this stack's. The learned potential is poor for open 4f shells, so it melted Lu in place of Yb, and only the DFT relaxation tells the two apart. There Yb is trivalent, with its 4f electrons held in the core, so their levels are left out of the gap. Our DFT code has no PAW file of Eu, Gd or Yb with 4f in the core, so VASP calculated these cells. The undoped ones are our DFT code's.", "check_against_measurements": "This method missed its check: for six elements, differences between mean shifts were 0.32 V off, where 0.25 was allowed and predicting no change gives 0.44. That supports a large change's direction, and not its size. The other quantities are unchecked. No measured shift was compared for Mo. No measured shift was compared for Yb.", "limits": "There is no silicon channel, gate metal or fixed charge, and the layer was put at the interface by hand. The potentials have no explicit long-range electrostatics. PET-MAD's energies favour large dipoles more than r²SCAN's do, so it probably exaggerates differences between layers. The slab's free faces can set its gap. The melt's height is fixed by an assumed volume for each oxide, which the added thickness mostly repeats.", "note": "This is one small glass. Its step scatters from glass to glass by 0.6 to 1.2 V, depending on the layer, so only the mean of many is a prediction. A state's shares are of its weight inside VASP's PAW spheres, and another division would give other shares.", "zero_of_the_shifts": "The blank only adds HfO₂ to HfO₂, which should shift nothing, yet its vacuum step lies 0.26 ± 0.05 V from that of the stack with no layer, for an unknown cause. So the zero of these shifts is unsure by about that much, and those from the blank were mostly more negative than the measured ones. This layer's mean shift is negative from the blank and positive from the stack with no layer, so the calculation doesn't show which way it moves a threshold.", "threshold_shift_of_all_cells_V": {"mean": -0.118, "standard_error": 0.078, "cells": 128, "mean_from_the_stack_with_no_layer": 0.147}, "r2SCAN": {"vacuum_step_hafnia_less_silica_eV": -1.536, "slab_gap_eV": 2.319, "highest_filled_state_shares": {"O": 0.95, "Si": 0.0, "Hf": 0.05, "Yb": 0.0, "Mo": 0.0}, "lowest_empty_state_shares": {"O": 0.26, "Si": 0.01, "Hf": 0.02, "Yb": 0.03, "Mo": 0.69}, "threshold_shift_V": -0.305, "largest_force_left_eV_per_angstrom": 0.208, "dopants": {"Mo": {"effective_coordination_number": 3.98, "oxygen_bond_angstrom": 1.791, "share_of_its_oxygens_on_Si": 0.06, "share_of_its_oxygens_on_Hf": 0.53}, "Yb": {"effective_coordination_number": 5.2, "oxygen_bond_angstrom": 2.193, "share_of_its_oxygens_on_Si": 0.32, "share_of_its_oxygens_on_Hf": 0.42}}, "Si_O_Si_bridges": 44, "oxygens_on_one_Si": 8, "O_O_bonds": 0}, "structure_from_the_learned_potentials": {"cell_angstrom": [10.5, 10.5, 30.0], "elements": "O Si O Si O O Si Si O Si O Si O O O O Si O O O O Si Si O O O Si O O O O O Si O O O O Si O O O O Si O O Si Si Si O O O Si O O Si O O O O O O Si Si O O O O O Si Si Si Si O Hf O O Hf O O O Hf Hf O O O Hf O Hf O Hf O O Hf O O O O Hf O O O O O Hf Hf O O Hf Hf O O Hf Hf O Hf O O Hf O O O O O O O O Hf O Hf O Hf O O O O O O Hf O O O Hf Hf Hf O O O Yb Yb O O O O O Mo O O O Yb O O O O Mo O O Yb Mo O Mo", "tags": "00111000011111000101011110011001010101110110101111110011011000000000001111222222211212111121222212111111212122222222212111122221112212121111211111111111111111111111111111", "positions_angstrom": [[10.264, 2.8, 5.406], [2.263, 7.018, 6.95], [3.42, 5.104, 12.85], [7.757, 9.328, 14.776], [3.834, 6.975, 10.919], [3.798, 2.827, 8.195], [10.419, 5.594, 7.446], [8.931, 3.667, 5.915], [3.517, 6.931, 5.947], [3.176, 6.165, 14.065], [5.623, 1.949, 9.737], [4.293, 2.904, 9.732], [4.618, 6.794, 14.499], [6.68, 10.304, 10.821], [2.628, 7.058, 8.531], [5.298, 7.05, 7.771], [6.586, 6.3, 8.363], [0.138, 10.278, 13.457], [7.691, 7.498, 8.428], [8.951, 6.617, 10.618], [1.378, 5.684, 6.767], [0.691, 0.783, 12.348], [6.671, 0.59, 12.267], [7.026, 6.15, 12.453], [0.518, 0.261, 10.83], [4.754, 1.205, 6.254], [3.985, 2.627, 6.591], [9.139, 2.372, 9.86], [2.355, 0.741, 12.57], [5.816, 10.239, 8.224], [1.142, 0.468, 6.036], [7.139, 2.052, 16.965], [9.658, 3.0, 8.476], [5.076, 1.0, 12.526], [2.437, 2.69, 6.042], [3.265, 2.274, 10.815], [10.167, 6.987, 8.222], [7.76, 5.622, 11.134], [4.409, 4.403, 10.348], [6.436, 8.517, 15.335], [7.506, 3.908, 5.128], [1.42, 8.303, 10.526], [5.567, 0.29, 9.739], [3.308, 9.922, 7.346], [10.311, 2.199, 12.275], [5.055, 7.336, 6.184], [0.509, 9.499, 9.875], [9.054, 7.518, 9.284], [6.718, 5.609, 9.849], [8.423, 10.272, 15.931], [9.482, 8.997, 9.72], [3.478, 5.381, 11.248], [1.452, 8.335, 6.442], [1.031, 9.946, 8.443], [2.388, 7.091, 10.108], [4.1, 10.397, 10.414], [5.306, 8.948, 5.96], [1.958, 5.569, 10.613], [7.2, 10.19, 13.501], [5.923, 6.235, 5.318], [10.247, 4.506, 8.628], [1.723, 9.815, 7.021], [6.281, 4.722, 5.89], [6.855, 5.044, 7.379], [4.933, 3.802, 5.962], [8.547, 2.899, 7.297], [9.44, 5.187, 6.224], [0.447, 2.175, 7.891], [0.943, 2.064, 6.321], [4.836, 10.209, 6.919], [3.671, 0.936, 11.643], [8.941, 2.656, 11.461], [0.525, 2.633, 20.938], [9.309, 6.808, 20.767], [0.593, 6.434, 24.808], [0.588, 8.876, 24.87], [9.342, 2.488, 24.447], [2.338, 6.484, 22.85], [4.088, 6.433, 24.807], [2.339, 1.236, 22.866], [2.338, 7.73, 24.439], [8.931, 1.172, 17.2], [5.907, 5.32, 19.182], [9.339, 9.208, 23.056], [7.704, 2.679, 20.961], [5.841, 2.488, 24.447], [3.976, 7.963, 20.919], [4.154, 9.41, 19.476], [2.238, 9.655, 15.543], [2.344, 6.815, 20.707], [5.836, 6.488, 22.849], [2.254, 5.638, 18.812], [0.592, 5.071, 23.331], [2.339, 3.954, 23.05], [7.59, 8.876, 24.872], [0.59, 3.633, 24.866], [4.024, 0.133, 21.16], [9.339, 7.732, 24.44], [5.876, 0.166, 19.337], [3.976, 9.956, 17.366], [0.502, 0.092, 21.05], [8.884, 0.31, 19.047], [4.136, 2.638, 20.958], [9.308, 1.517, 20.72], [4.09, 10.323, 23.348], [2.236, 8.314, 19.108], [9.342, 6.484, 22.853], [7.586, 4.202, 19.525], [7.591, 10.324, 23.35], [5.841, 3.959, 23.052], [7.591, 1.191, 24.824], [2.34, 2.486, 24.448], [0.59, 10.323, 23.348], [9.343, 3.954, 23.048], [7.593, 5.07, 23.329], [0.593, 1.189, 24.824], [4.088, 8.874, 24.868], [7.476, 9.302, 19.636], [4.091, 1.188, 24.823], [0.894, 7.354, 16.574], [2.354, 3.123, 19.266], [7.624, 0.112, 21.242], [5.949, 2.877, 19.264], [5.841, 9.212, 23.06], [7.593, 3.633, 24.862], [5.84, 1.24, 22.866], [5.839, 7.73, 24.439], [5.83, 8.239, 19.076], [4.271, 4.026, 19.413], [9.3, 8.288, 19.18], [4.089, 5.07, 23.331], [2.339, 9.209, 23.057], [3.908, 5.336, 21.022], [9.34, 1.235, 22.867], [2.352, 1.808, 16.519], [7.588, 6.436, 24.802], [2.377, 0.351, 19.104], [2.373, 1.62, 20.734], [0.576, 7.878, 20.97], [7.616, 7.919, 21.046], [4.089, 3.631, 24.864], [5.895, 1.524, 20.775], [0.555, 4.105, 19.484], [0.531, 9.326, 19.471], [6.337, 4.363, 15.181], [4.948, 1.921, 15.266], [7.976, 4.582, 17.372], [6.924, 6.394, 14.432], [5.78, 6.756, 20.713], [7.686, 1.837, 12.103], [7.628, 5.348, 21.205], [4.469, 3.776, 17.293], [0.468, 4.741, 17.257], [0.747, 5.321, 21.124], [2.248, 0.228, 17.042], [9.092, 5.396, 15.023], [8.792, 8.123, 14.431], [9.628, 2.659, 15.935], [4.335, 8.676, 15.598], [2.561, 5.338, 15.448], [2.097, 7.339, 13.854], [0.43, 10.452, 17.483], [9.45, 2.797, 18.874], [5.739, 3.055, 16.235], [3.603, 7.198, 16.989], [8.51, 4.216, 11.527], [0.476, 8.556, 14.496], [9.41, 4.38, 16.387], [9.37, 5.38, 19.375], [2.139, 6.238, 17.01]]}, "structure_after_r2SCAN": {"cell_angstrom": [10.5, 10.5, 30.0], "elements": "O Si O Si O O Si Si O Si O Si O O O O Si O O O O Si Si O O O Si O O O O O Si O O O O Si O O O O Si O O Si Si Si O O O Si O O Si O O O O O O Si Si O O O O O Si Si Si Si O Hf O O Hf O O O Hf Hf O O O Hf O Hf O Hf O O Hf O O O O Hf O O O O O Hf Hf O O Hf Hf O O Hf Hf O Hf O O Hf O O O O O O O O Hf O Hf O Hf O O O O O O Hf O O O Hf Hf Hf O O O Yb Yb O O O O O Mo O O O Yb O O O O Mo O O Yb Mo O Mo", "tags": "00111000011111000101011110011001010101110110101111110011011000000000001111222222211212111121222212111111212122222222212111122221112212121111211111111111111111111111111111", "positions_angstrom": [[10.264, 2.8, 5.406], [2.263, 7.018, 6.95], [3.448, 5.107, 12.789], [7.67, 9.42, 14.747], [3.835, 7.01, 10.896], [3.798, 2.827, 8.195], [10.419, 5.594, 7.446], [8.931, 3.667, 5.915], [3.517, 6.931, 5.947], [3.155, 6.241, 13.921], [5.621, 1.969, 9.737], [4.3, 2.934, 9.714], [4.571, 6.906, 14.37], [6.666, 10.331, 10.808], [2.628, 7.058, 8.531], [5.298, 7.05, 7.771], [6.586, 6.3, 8.363], [0.058, 10.375, 13.401], [7.691, 7.498, 8.428], [8.955, 6.647, 10.614], [1.378, 5.684, 6.767], [0.671, 0.861, 12.31], [6.648, 0.655, 12.229], [6.995, 6.225, 12.412], [0.526, 0.305, 10.803], [4.754, 1.205, 6.254], [3.985, 2.627, 6.591], [9.114, 2.396, 9.856], [2.332, 0.791, 12.547], [5.816, 10.239, 8.224], [1.142, 0.468, 6.036], [7.06, 2.267, 16.806], [9.658, 3.0, 8.476], [5.052, 1.054, 12.494], [2.437, 2.69, 6.042], [3.257, 2.33, 10.797], [10.167, 6.987, 8.222], [7.755, 5.662, 11.125], [4.426, 4.441, 10.294], [6.347, 8.597, 15.266], [7.506, 3.908, 5.128], [1.405, 8.329, 10.527], [5.556, 0.311, 9.724], [3.308, 9.922, 7.346], [10.321, 2.284, 12.226], [5.055, 7.336, 6.184], [0.497, 9.528, 9.87], [9.056, 7.538, 9.274], [6.719, 5.615, 9.844], [8.258, 10.399, 15.899], [9.473, 9.02, 9.723], [3.492, 5.407, 11.194], [1.452, 8.335, 6.442], [1.031, 9.946, 8.443], [2.379, 7.123, 10.103], [4.079, 10.439, 10.396], [5.306, 8.948, 5.96], [1.956, 5.597, 10.602], [7.13, 10.256, 13.466], [5.923, 6.235, 5.318], [10.247, 4.506, 8.628], [1.723, 9.815, 7.021], [6.281, 4.722, 5.89], [6.855, 5.044, 7.379], [4.933, 3.802, 5.962], [8.547, 2.899, 7.297], [9.44, 5.187, 6.224], [0.447, 2.175, 7.891], [0.943, 2.064, 6.321], [4.836, 10.209, 6.919], [3.647, 0.987, 11.616], [8.929, 2.711, 11.446], [0.38, 2.907, 20.657], [9.154, 7.069, 20.448], [0.435, 6.736, 24.479], [0.43, 9.178, 24.541], [9.185, 2.79, 24.118], [2.181, 6.785, 22.52], [3.931, 6.735, 24.478], [2.182, 1.538, 22.536], [2.181, 8.031, 24.11], [8.848, 1.4, 16.985], [5.758, 5.58, 18.861], [9.181, 9.51, 22.727], [7.567, 2.954, 20.601], [5.684, 2.79, 24.118], [3.816, 8.244, 20.586], [4.014, 9.692, 19.175], [2.135, 9.742, 15.282], [2.186, 7.108, 20.412], [5.679, 6.789, 22.52], [2.136, 5.874, 18.587], [0.434, 5.372, 23.002], [2.182, 4.256, 22.721], [7.433, 9.178, 24.542], [0.432, 3.934, 24.537], [3.876, 0.417, 20.852], [9.182, 8.034, 24.111], [5.729, 0.439, 19.038], [3.856, 10.16, 17.081], [0.375, 0.376, 20.747], [8.83, 0.529, 18.815], [3.997, 2.903, 20.644], [9.175, 1.794, 20.428], [3.932, 10.624, 23.018], [2.05, 8.572, 18.799], [9.185, 6.786, 22.524], [7.426, 4.48, 19.202], [7.433, 10.626, 23.021], [5.684, 4.26, 22.723], [7.434, 1.492, 24.495], [2.183, 2.787, 24.119], [0.432, 10.624, 23.019], [9.186, 4.256, 22.719], [7.436, 5.372, 23.0], [0.436, 1.49, 24.495], [3.93, 9.176, 24.539], [7.34, 9.565, 19.335], [3.934, 1.49, 24.494], [0.746, 7.518, 16.321], [2.202, 3.369, 18.988], [7.469, 0.399, 20.927], [5.789, 3.151, 18.939], [5.683, 9.514, 22.731], [7.436, 3.935, 24.533], [5.683, 1.542, 22.536], [5.682, 8.032, 24.11], [5.691, 8.522, 18.782], [4.105, 4.294, 19.133], [9.148, 8.518, 18.876], [3.932, 5.372, 23.002], [2.181, 9.51, 22.728], [3.764, 5.623, 20.725], [9.183, 1.536, 22.538], [2.212, 1.947, 16.124], [7.43, 6.737, 24.473], [2.259, 0.606, 18.798], [2.233, 1.877, 20.421], [0.41, 8.156, 20.673], [7.47, 8.196, 20.734], [3.932, 3.933, 24.535], [5.754, 1.803, 20.455], [0.42, 4.352, 19.217], [0.359, 9.577, 19.187], [6.214, 4.457, 14.998], [4.841, 2.024, 15.171], [7.877, 4.847, 17.069], [6.842, 6.512, 14.374], [5.626, 7.034, 20.384], [7.682, 1.884, 12.088], [7.472, 5.628, 20.879], [4.258, 4.007, 17.042], [0.389, 4.931, 17.014], [0.591, 5.613, 20.824], [2.112, 0.389, 16.73], [9.079, 5.538, 14.73], [8.718, 8.236, 14.386], [9.519, 2.832, 15.666], [4.24, 8.836, 15.346], [2.48, 5.47, 15.287], [2.086, 7.408, 13.619], [0.309, 10.653, 17.196], [9.363, 3.021, 18.558], [5.597, 3.209, 16.11], [3.458, 7.435, 16.756], [8.494, 4.264, 11.534], [0.413, 8.562, 14.29], [9.34, 4.555, 16.126], [9.232, 5.609, 19.09], [2.027, 6.438, 16.785]]}, "run_times": ["melt and quench of 2 cells with the learned potential PET-MAD, 64 runs (170 atoms): 2,215 to 4,688 s each on 4 vCPUs (AMD EPYC, Intel Xeon).", "r²SCAN relaxation in VASP, 128 runs (170 atoms): 1,305 to 7,396 s each on 16 vCPUs (AMD EPYC, Intel Xeon).", "HSE06 single point in VASP, 4 runs (170 atoms): 1,923 to 3,424 s each on 16 vCPUs (AMD EPYC, Intel Xeon)."]}